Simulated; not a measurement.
{"formula": "Cr3Si", "space_group": "Pm-3n", "property": "the elastic constants, and the bulk, shear and Young's moduli", "method": {"name": "small strains, starting from the crystal as relaxed in MS2", "program": "VASP 6.6.1", "run_in": "MS2", "as_run": ["VASP strained the relaxed crystal, in MS2."], "in_general": "The cell is strained slightly along each independent direction, its atoms are relaxed, and the elastic constants are read from the stresses, in the ground state's own method and magnetic order. The moduli are Hill's means for a dense polycrystal at 0 K. They say how a perfect crystal gives at first, and nothing of when it yields or breaks. Our DFT code, VASP or ABINIT gives the forces and stresses, and our own scripts fit the constants to them. Outside our DFT code they also relax the atoms, and they correct VASP's stress for its cutoff."}, "notes": ["VASP strained the relaxed crystal, in MS2."], "structure": {"cell": {"a": 4.476}, "sites": [["Cr", "6c", 0.25, 0, 0.5], ["Si", "2a", 0, 0, 0]], "relaxed_in": "MS2", "starting_structure": "a measured one from the Crystallography Open Database"}, "values": {"bulk_modulus_in_GPa": 269, "shear_modulus_in_GPa": 167, "Young's_modulus_in_GPa": 416}, "notes_on_the_results": {"notes": ["Elastic constants in GPa (atoms relaxed under strains of about 2%): C₁₁ = 541, C₁₂ = 133, C₄₄ = 146.", "A polycrystal, by Hill's mean: bulk modulus 269 GPa, shear modulus 167 GPa, Young's modulus 416 GPa, Poisson's ratio 0.24."]}, "run_times": {"this_calculation": ["The learned potential PET-OMat, finite-difference Hessian to precondition DFT's relaxation, 2 runs (8 atoms): 13 to 16 s each on 4 vCPUs (AMD EPYC).", "VASP, MS2 relaxation in a fixed cell for the elastic constants, 2 runs (8 atoms, 15×15×15 k-mesh): 21 min (4 steps) and 24 min (3 steps) on 32 vCPUs (AMD EPYC).", "Together these used 24 vCPU-hours."]}}